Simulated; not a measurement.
{"formula": "Fe3Co4Ge2", "space_group": "P-3m1", "property": "phonon spectrum", "method": {"name": "harmonic phonons by finite displacements in r²SCAN", "program": "The DFT code for the forces and phonopy 4.13 for the interpolation, with our own scripts for the force constants and sums", "known_error": "In our tests on crystals that r²SCAN makes magnetic metals, the highest optical frequency at Γ, without any longitudinal shift, was typically 4% from the measured one and at worst 19% (12 crystals), but it gave a stable ferromagnet (hcp Co) a large imaginary mode in two programs."}, "notes": ["The force constants are from frozen waves at 8 distinct wavevectors, on a superlattice that is at least 13 Å across.", "The electrons are smeared by 0.15 eV, which weakens any anomaly that comes from the Fermi surface.", "The sums over the modes are given whether or not the crystal survives to each temperature, and leave out anharmonicity, thermal expansion, the electrons' part and the spins' part.", "The k-points can move a metal's low modes far: in our tests a denser mesh raised one by half in one metal, and made a large imaginary one real in another.", "An instability that the Fermi surface causes between the calculated wavevectors could be missed, as could a weak one to a uniform strain.", "The Debye temperature is that of a Debye spectrum with the same mean frequency, and can lie far from the usual one, which rests on the sound waves.", "The dispersion's lines are in the reciprocal axes of the conventional cell, and run from Γ up to the wave that doubles the primitive cell. A point with * is interpolated, which is least sure for the lowest branches, and can make a real mode imaginary.", "The remaining notes are on the crystal's structure and ground state.", "r²SCAN puts the magnetic metals Cr, Fe and Co too low in energy beside many of their compounds, so one that has been made can seem unstable, most of all where that element is among its competing phases.", "r²SCAN can give a metal moments that are too large, or that the real one lacks, and can choose the wrong order."], "structure": {"cell": {"a": 4.019, "c": 7.465}, "sites": [["Fe", "1a", 0, 0, 0], ["Fe", "2d", "1/3", "2/3", 0.4375], ["Co", "2c", 0, 0, 0.3322], ["Co", "2d", "1/3", "2/3", 0.1077], ["Ge", "2d", "1/3", "2/3", 0.7775]], "relaxed_in": "r²SCAN", "starting_structure": "a calculated one from the Alexandria database"}, "values": {"has_imaginary_modes": false, "highest_frequency_cm-1": 298, "optical_frequencies_at_gamma_cm-1": [123, 123, 131, 131, 182, 183, 205, 205, 225, 227, 227, 236, 252, 252, 257, 257, 259, 259, 259, 259, 259, 263, 263, 283], "frequencies_at_zone_boundary_cm-1": {"A": [63, 63, 70, 70, 133, 140, 176, 176, 177, 177, 188, 204, 227, 237, 237, 237, 242, 252, 252, 255, 255, 262, 262, 266, 266, 273, 280], "M": [129, 130, 134, 136, 145, 158, 159, 170, 179, 196, 197, 205, 212, 212, 216, 217, 241, 244, 247, 253, 266, 267, 271, 278, 282, 286, 294], "L": [135, 137, 146, 150, 155, 158, 169, 175, 177, 187, 187, 191, 206, 206, 215, 222, 241, 244, 246, 252, 254, 262, 266, 281, 286, 287, 298]}, "dispersion_cm-1": {"(ζ, 0, 0)": {"ζ = 0": [0, 0, 0, 123, 123, 131, 131, 182, 183, 205, 205, 225, 227, 227, 236, 252, 252, 257, 257, 259, 259, 259, 259, 259, 263, 263, 283], "ζ = 1/4*": [71, 83, 111, 139, 143, 158, 168, 172, 172, 178, 182, 208, 216, 220, 236, 240, 244, 245, 250, 250, 260, 265, 269, 273, 276, 284, 294], "ζ = 1/2": [129, 130, 134, 136, 145, 158, 159, 170, 179, 196, 197, 205, 212, 212, 216, 217, 241, 244, 247, 253, 266, 267, 271, 278, 282, 286, 294]}, "(ζ, ζ, 0)": {"ζ = 0": [0, 0, 0, 123, 123, 131, 131, 182, 183, 205, 205, 225, 227, 227, 236, 252, 252, 257, 257, 259, 259, 259, 259, 259, 263, 263, 283], "ζ = 1/3": [122, 122, 127, 160, 160, 165, 167, 189, 191, 191, 200, 200, 204, 215, 215, 216, 218, 218, 265, 267, 267, 271, 271, 279, 279, 286, 286], "ζ = 1/2": [129, 130, 134, 136, 145, 158, 159, 170, 179, 196, 197, 205, 212, 212, 216, 217, 241, 244, 247, 253, 266, 267, 271, 278, 282, 286, 294]}, "(0, 0, ζ)": {"ζ = 0": [0, 0, 0, 123, 123, 131, 131, 182, 183, 205, 205, 225, 227, 227, 236, 252, 252, 257, 257, 259, 259, 259, 259, 259, 263, 263, 283], "ζ = 1/4*": [34, 34, 71, 98, 98, 154, 154, 181, 192, 194, 195, 195, 232, 232, 234, 244, 251, 254, 254, 257, 257, 261, 261, 264, 264, 266, 281], "ζ = 1/2": [63, 63, 70, 70, 133, 140, 176, 176, 177, 177, 188, 204, 227, 237, 237, 237, 242, 252, 252, 255, 255, 262, 262, 266, 266, 273, 280]}}, "density_of_states": {"bin_width_cm-1": 20, "percent_of_modes": [0, 0, 0, 1, 2, 3, 6, 9, 11, 10, 11, 11, 10, 16, 9]}, "mean_frequency_cm-1": 210, "mean_frequency_by_element_cm-1": {"Fe": 221, "Co": 212, "Ge": 189}, "debye_temperature_of_the_mean_frequency_K": 403, "widest_gap_cm-1": 0, "zero_point_energy_meV_per_atom": 39.0, "vibrational_free_energy_meV_per_atom": {"50 K": 39, "100 K": 37, "200 K": 24, "298 K": 1, "600 K": -112, "1000 K": -320}, "vibrational_entropy_J_per_K_mol_atoms": {"50 K": 1.1, "100 K": 6.4, "200 K": 18.1, "298 K": 26.8, "600 K": 43.5, "1000 K": 56.0}, "isochoric_heat_capacity_J_per_K_mol_atoms": {"50 K": 3.4, "100 K": 12.5, "200 K": 20.5, "298 K": 22.8, "600 K": 24.4, "1000 K": 24.7}, "isochoric_specific_heat_at_298_K_J_per_g_K": 0.374, "mean_on_site_force_constant_N_per_m": {"Fe": 170, "Co": 166, "Ge": 166}, "rms_displacement_along_one_axis_at_298_K_Å": {"Fe": 0.064, "Co": 0.065, "Ge": 0.066}, "rms_displacement_along_one_axis_at_0_K_Å": {"Fe": 0.039, "Co": 0.039, "Ge": 0.037}, "rms_displacement_by_axis_at_298_K_Å": {"Fe": {"c": 0.063, "perpendicular to c": 0.064}, "Co": {"c": 0.065, "perpendicular to c": 0.065}, "Ge": {"c": 0.066, "perpendicular to c": 0.065}}}, "ground_state": {"method": "r²SCAN", "program": "dft", "energy_above_hull_meV_per_atom": 33, "magnetic_order": "ferromagnetic"}, "notes_on_the_results": {"notes": ["The zone's boundary is listed only where a wave doubles the cell. The softest mode there has 48% of its kinetic energy on Co, 32% on Ge and 20% on Fe, and moves the atoms mostly perpendicular to c.", "The spectrum has no gap wider than 6 cm⁻¹.", "The forces are those of its calculated ferromagnetic order at 0 K."]}, "run_times": {"this_property": ["r²SCAN single point, 59 runs (spin-polarised): from 40 s (9 atoms, 864 k-points) to 12 min (54 atoms, 144 k-points) on 16 vCPUs, summing to 4.1 h.", "phonopy, phonon spectrum and thermal properties from given force constants (9 atoms): 2 s on 4 vCPUs (Intel Xeon).", "phonopy, phonon density of states from given force constants (9 atoms): 2 s on 4 vCPUs (Intel Xeon).", "phonopy, phonon dispersion from given force constants (9 atoms): 2 s on 4 vCPUs (Intel Xeon).", "Together these used 66 vCPU-hours."]}}